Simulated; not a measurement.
{"formula": "Ba3Zn4Si2", "space_group": "C2/m", "property": "electric field gradients and quadrupole couplings", "method": {"name": "r²SCAN", "program": "dft", "known_error": "These runs use the DFT code's usual PAW data, as the ground state did."}, "notes": ["The gradients are for atoms at rest. Vzz is the tensor's principal value of largest size. A coupling is the size of eQVzz/h, for the isotope's tabulated quadrupole moment Q (Stone, IAEA, INDC(NDS)-0833, 2021). A site's number counts its element's sites in the structure's order.", "The gradients are those of the magnetic state, whose order, uneven filling of the orbitals or slight distortion can give a site a gradient or an asymmetry that the structure's symmetry forbids. Where it makes a site's atoms differ, the largest is given. An NQR line leaves out the hyperfine field of that order, which would split it."], "caution": "Some of these results are doubtful; see the notes after them.", "structure": {"cell": {"a": 12.464, "b": 4.342, "c": 9.163, "beta": 96}, "sites": [["Ba", "2a", 0, 0, 0], ["Ba", "4i", 0.3377, 0, 0.3395], ["Zn", "4i", 0.0595, 0, 0.3818], ["Zn", "4i", 0.2791, 0, 0.9341], ["Si", "4i", 0.3867, 0, 0.7201]], "relaxed_in": "r²SCAN", "starting_structure": "a calculated one from the Alexandria database"}, "values": {"sites": {"Ba1": {"Vzz_1e21_V_per_m2": -8.66, "asymmetry": 0.55, "isotope": "137Ba", "quadrupole_coupling_size_MHz": 49.4, "highest_NQR_line_MHz": 25.9}, "Ba2": {"Vzz_1e21_V_per_m2": -8.96, "asymmetry": 0.82, "isotope": "137Ba", "quadrupole_coupling_size_MHz": 51.1, "highest_NQR_line_MHz": 28.3}, "Zn1": {"Vzz_1e21_V_per_m2": 11.3, "asymmetry": 0.4, "Vzz_axis": "at 90° to its shortest bond (to Si)", "isotope": "67Zn", "quadrupole_coupling_size_MHz": 33.5, "highest_NQR_line_MHz": 9.74}, "Zn2": {"Vzz_1e21_V_per_m2": -7.1, "asymmetry": 0.76, "Vzz_axis": "towards a neighbouring Si", "isotope": "67Zn", "quadrupole_coupling_size_MHz": 21.0, "highest_NQR_line_MHz": 5.76}, "Si": {"Vzz_1e21_V_per_m2": 0.84, "asymmetry": 0.42}}}, "ground_state": {"method": "r²SCAN", "program": "dft", "energy_above_hull_meV_per_atom": 30, "magnetic_order": "ferromagnetic", "kind_of_order_is_decided_in_this_method": false}, "notes_on_the_results": {"notes": ["At Ba1, Ba2 and Si, a coarser mesh of k-points may change the gradient by up to a quarter, or by 0.04 × 10²¹ V/m² where it is small.", "Where the asymmetry is near 1, Vzz's sign and axis say little.", "The remaining notes are on the crystal's structure and ground state.", "The magnetic order is undecided, since the lowest states are too close to rank with confidence. DFT often gives a metal weak moments that the real one lacks, so this one's may not be real."]}, "run_times": {"this_property": ["r²SCAN single point with electric field gradients (9 atoms, 1,764 k-points, spin-polarised): 2.5 min on 16 vCPUs (Intel Xeon).", "r²SCAN single point with electric field gradients on a coarser k-mesh as a check (9 atoms, 800 k-points, spin-polarised): 92 s on 16 vCPUs (Intel Xeon).", "Together these used 65 vCPU-minutes."]}}